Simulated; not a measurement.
{"formula": "KNaMgH4", "space_group": "Cmcm", "property": "Bader charges", "method": {"name": "r²SCAN, with Bader's analysis of the density", "program": "our DFT code", "known_error": "In our tests on over 100 crystals, our DFT code's and VASP's mean charges of an element differed by 0.01 e in the median, and by about 0.3 e at most, in perchlorates, where our DFT code's match a calculation with all the electrons."}, "notes": ["A Bader charge is not an oxidation state: in a salt it's usually smaller, and in an alloy it also counts how the atoms share the space.", "Our own script averages the atoms' charges, and gives any maximum of the density on a bond between two like atoms of a non-metal or metalloid to those atoms.", "The remaining notes are on the crystal's structure and ground state.", "The gap in r²SCAN is typically 20 to 30% too narrow, by our tests."], "structure": {"cell": {"a": 5.505, "b": 12.871, "c": 5.51}, "sites": [["K", "4c", 0, 0.1004, 0.25], ["Na", "4c", 0, 0.3911, 0.25], ["Mg", "4c", 0, 0.749, 0.25], ["H", "4c", 0, 0.5894, 0.25], ["H", "4c", 0, 0.9001, 0.25], ["H", "8d", 0.25, 0.25, 0]], "relaxed_in": "r²SCAN", "starting_structure": "a calculated one from the Alexandria database"}, "values": {"mean_charges_e": {"K": 0.77, "Na": 0.87, "Mg": 1.65, "H": -0.82}, "mean_basin_volumes_Å3": {"K": 20.2, "Na": 10.7, "Mg": 5.8, "H": 15.2}}, "ground_state": {"method": "r²SCAN", "program": "our DFT code", "energy_above_hull_meV_per_atom": 37, "magnetic_order": "none"}, "run_times": {"this_property": ["Our DFT code, r²SCAN single point with Bader charges (14 atoms, 200 k-points): 11 s on 4 vCPUs (Intel Xeon)."]}}